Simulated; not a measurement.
{"subject": "A step of wet etching: the Si–N bond of SiF₃–NH₂, attacked in water by HF with H₃O⁺, with 3 further water molecules", "context": "The cluster is a free molecule that stands for one site of silicon nitride, with no lattice to hold it. The etchant is met in acidified HF. Clusters and etchants are crossed systematically, so this needn't be a workable etch, and one step's rate isn't a film's etch rate.", "cluster_smiles": "F[Si:1](F)(F)[NH2:2]", "etchant_smiles": "[FH:3].[OH3+]", "numbered_atoms": "1 is the centre, 2 leaves it, and 3 or an atom like it attacks. Protons on N, O, S and halogens are free to move, so the names are of the starting forms.", "total_charge": 1, "method": {"search": "A learned potential (OrbMol-v2), with a correction for the solvent that we fitted to DFT, searched at random for the complexes, intermediates and saddles, with protons passing directly or by way of the other molecules. It kept only paths on which the named etchant breaks the named bond, though a water may bind the centre too, and which leave the cluster's other bonds whole. So an attack by another of the molecules, on another bond or on a capping group may be faster. Most of that search ran on a quicker network that we taught to copy the potential, which then refined the lowest. All structures are closed shells, so no path by way of radicals, or of the solid's own electrons and holes, was searched.", "structures_and_vibrations": "B3LYP-D4 in PySCF, in a C-PCM continuum of water with SMD's radii (but at least 2 Å for metals), then converged the lowest candidates, followed each saddle downhill to both its ends by relaxations in short steps, and gave the vibrations, by differences of its forces. Its basis is def2-SVP on H to F, and def2-TZVP on heavier atoms without the main groups' f functions, with diffuse functions on N, chalcogens and halogens. Every structure, vibration and energy here is from DFT or beyond. ", "energies": "Final energies are single points by PySCF, in the def2-TZVPD basis with density fitting, in SMD's continuum of water at 25 °C, with SMD18's radii for Br and I and at least 2 Å for each metal. Elements past Kr have def2's scalar-relativistic core potentials, and there is no other relativity, no spin–orbit coupling and no counterpoise correction. The second continuum is C-PCM, with 1.2 times the van der Waals radii (1.32 Å for H, and at least 2.4 Å for metals) and no surface tensions. The values in a vacuum are on the same structures. There most ions with two or more negative charges don't bind their last electrons, which only the basis holds in. CCSD(T) is a composite estimate of its basis limit in a vacuum, with ωB97M-V's solvation energy added: Hartree–Fock in quadruple zeta, MP2's correlation extrapolated from triple and quadruple zeta (both by PySCF), and Psi4's DLPNO-CCSD(T) less its local MP2 in triple zeta, with its normal cut-offs, but for a tight one on pairs and looser ones on triples. The bases are jun-cc-pV(n+d)Z for H, B to F and Al to Cl, cc-pwCVnZ for the d block, and aug-cc-pwCVnZ less its highest diffuse shell for the heavier p block, with core potentials from Cu on. The d block's outer cores and the heavier p block's d shells are correlated, and other cores are frozen. On 14 small reactions of ours, the local approximation was 0.014 eV (0.6% of their mean size) from canonical CCSD(T) on average, and at most 0.04 eV (3%), and bound every complex a little too weakly.", "charges_and_bond_orders": "Charges, Wiberg's bond orders (both in intrinsic atomic orbitals) and frontier levels are ωB97M-V's in SMD. Atoms are numbered by their lines in that point's own structure, and angles are in degrees.", "free_energies": "A free energy adds to each method's energy the zero-point and thermal terms of a rigid rotor and harmonic oscillator, with Grimme's free-rotor entropy for soft modes, at 1 mol/L. Each state is the lowest arrangement that was found for it, with no symmetry number or entropy of conformers, so values are for one bond. Changes of conformer and of hydrogen bonds, the moves of protons away from an intermediate's centre or within the reactants' and products' complexes, and a metal's uptake of water are all taken to be fast.", "barriers_and_rates": "The barrier is the largest rise in free energy along the path, from the separate reactants, their complex, or any intermediate that is reached before that rise's top. B3LYP-D4, with estimated thermal terms, judges which minima off the path are so reached. But where such a minimum seemed deep enough to raise the barrier, and its way in lay within about 30 kJ/mol of that top, ωB97M-V at 25 °C settles it for all methods. Every method's barrier is along the path that is lowest by ωB97M-V, which needn't be its own lowest. Rates are Eyring's, with no tunnelling or recrossing. The continuum is that of pure water at 25 °C at every temperature, which is a rough stand-in for a hot or concentrated bath, and its own entropy is counted in the energy. Bringing molecules together costs a gas's entropy here, so a barrier from the separate reactants probably grows too fast with temperature, by roughly 15 kJ/mol in 100 K, and these rates give no reliable activation energy."}, "known_errors": "These calculations missed their check against measurements, in every method. On 31 measured rates of molecules in water, ωB97M-V's barriers are 13 kJ/mol (17%) off on average, which is over a hundredfold in rate. It orders 49 of 53 clearly different pairs of molecules' rates rightly, but its differences are about as far off as the measured ones are large. Against 19 etch rates of Si, Ge and their compounds, each taken as one site's barrier, it's 27 kJ/mol (30%) off, and orders only 16 of 21 clear pairs rightly, so it doesn't predict selectivities. Its 22 activation energies are 30 kJ/mol (51%) too low on average. No molecule tested an oxidation, fluoride's attack on Si, or any bond of Si or Ge but Si–O, and nothing tested HfO₂, ZrO₂, a low-k film or any III–V compound but AlN. For Si–N bonds, ωB97M-V's barriers are 38 kJ/mol (40%) too low on average against six etch rates of silicon nitride, and they wrongly make it faster than silica in dilute HF. In our own tests, three new searches in place of the one, with an earlier and less thorough way of following them up, moved 102 barriers by 4 kJ/mol (6%) on average, 13 of them by over 10, and by at most 26. Converging and vibrating the structures again in a triple-zeta basis on every atom moved 21 smaller cases' barriers by 1.2 kJ/mol (1.4%) on average, and by at most 4. The forces leave out the grid's response. Adding it, on a finer grid, moved 34 structures' free energies by 0.3 kJ/mol on average (0.4% of a typical barrier), and by at most 3.", "separate_reactants": {"about": "The zero of every level is the cluster alone at 1 mol/L, and the etchant together with its waters at 1 mol/L, each in the continuum. That leaves out the coming together of HF and H₃O⁺ from a dilute bath, whose free energy is +21 kJ/mol by ωB97M-V at 1 mol/L, from three waters round each.", "cluster": {"centre": "Si2", "centre's_charge": 2.1, "centre's_neighbours": [{"atoms": "Si2–N1", "group": "NH₂, which leaves", "length_ang": 1.658, "bond_order": 0.9, "charge": -1.08, "hydrogen_bonds_accepted": 0}, {"atoms": "Si2–F3", "group": "F", "length_ang": 1.592, "bond_order": 0.65, "charge": -0.57, "hydrogen_bonds_accepted": 0, "angle_from_the_leaving_atom": 111}, {"atoms": "Si2–F4", "group": "F", "length_ang": 1.592, "bond_order": 0.65, "charge": -0.57, "hydrogen_bonds_accepted": 0, "angle_from_the_leaving_atom": 111}, {"atoms": "Si2–F5", "group": "F", "length_ang": 1.598, "bond_order": 0.64, "charge": -0.58, "hydrogen_bonds_accepted": 0, "angle_from_the_leaving_atom": 118}], "highest_filled_eV": -10.824, "lowest_empty_eV": 0.757}, "etchant_with_its_waters": {"molecules": "HF + H₃O⁺ + 3 H₂O", "highest_filled_eV": -12.274, "imaginary_modes_counted_as_real_per_cm": ["30i"]}}, "mechanism": "associative: the centre takes a new group, and the bond breaks afterwards", "lowest_path_found": [{"point": "the reactants' complex", "molecules": "SiH₂NF₃ + HF + H₃O⁺ + 3 H₂O", "free_energy_at_25_C_kJ_per_mol": {"ωB97M-V": 33.0, "PBE0-D3(BJ)": 35.0, "r²SCAN-D4": 32.9, "LC-ωPBE-D3(BJ)": 40.2, "CCSD(T)": 32.3, "ωB97M-V in C-PCM": 37.2}, "energy_without_thermal_terms_by_ωB97M-V_kJ_per_mol": -33.2, "centre": "Si2", "centre's_charge": 2.09, "centre's_neighbours": [{"atoms": "Si2–N5", "group": "NH₂, which leaves", "length_ang": 1.691, "bond_order": 0.81, "charge": -1.03, "hydrogen_bonds_accepted": 1}, {"atoms": "Si2–F1", "group": "F", "length_ang": 1.588, "bond_order": 0.66, "charge": -0.56, "hydrogen_bonds_accepted": 0, "angle_from_the_leaving_atom": 113}, {"atoms": "Si2–F3", "group": "F", "length_ang": 1.593, "bond_order": 0.65, "charge": -0.57, "hydrogen_bonds_accepted": 0, "angle_from_the_leaving_atom": 107}, {"atoms": "Si2–F4", "group": "F", "length_ang": 1.588, "bond_order": 0.66, "charge": -0.57, "hydrogen_bonds_accepted": 0, "angle_from_the_leaving_atom": 117}]}, {"point": "saddle 1", "what": "Between the two ends of its descents, Si2–F6 forms, H18 moves from F6 to O8 and H21 moves from O10 to N5.", "unstable_mode_per_cm": "89i", "that_mode_mostly_changes": ["Si2–F6", "O8–H18"], "free_energy_at_25_C_kJ_per_mol": {"ωB97M-V": 36.7, "PBE0-D3(BJ)": 39.8, "r²SCAN-D4": 34.4, "LC-ωPBE-D3(BJ)": 43.7, "CCSD(T)": 40.7, "ωB97M-V in C-PCM": 45.9}, "energy_without_thermal_terms_by_ωB97M-V_kJ_per_mol": -33.3, "centre": "Si2", "centre's_charge": 2.07, "centre's_neighbours": [{"atoms": "Si2–N5", "group": "NH₂, which leaves", "length_ang": 1.702, "bond_order": 0.8, "charge": -1.02, "hydrogen_bonds_accepted": 1}, {"atoms": "Si2–F1", "group": "F", "length_ang": 1.594, "bond_order": 0.65, "charge": -0.57, "hydrogen_bonds_accepted": 0, "angle_from_the_leaving_atom": 117}, {"atoms": "Si2–F3", "group": "F", "length_ang": 1.609, "bond_order": 0.62, "charge": -0.59, "hydrogen_bonds_accepted": 0, "angle_from_the_leaving_atom": 103}, {"atoms": "Si2–F4", "group": "F", "length_ang": 1.591, "bond_order": 0.66, "charge": -0.57, "hydrogen_bonds_accepted": 0, "angle_from_the_leaving_atom": 120}, {"atoms": "Si2–F6", "group": "FH", "length_ang": 2.412, "bond_order": 0.14, "charge": -0.57, "hydrogen_bonds_accepted": 0, "angle_from_the_leaving_atom": 79}], "other_changing_bonds": [{"atoms": "F6–H18", "length_ang": 1.077, "bond_order": 0.47}, {"atoms": "O8–H18", "length_ang": 1.292, "bond_order": 0.35}, {"atoms": "O10–H21", "length_ang": 1.028, "bond_order": 0.66}]}, {"point": "intermediate 1", "what": "an adduct", "molecules": "SiH₃NF₄ + H₃O⁺ + 3 H₂O", "free_energy_at_25_C_kJ_per_mol": {"ωB97M-V": -55.3, "PBE0-D3(BJ)": -50.4, "r²SCAN-D4": -54.4, "LC-ωPBE-D3(BJ)": -51.6, "CCSD(T)": -58.9, "ωB97M-V in C-PCM": -53.5}, "energy_without_thermal_terms_by_ωB97M-V_kJ_per_mol": -128.6, "centre": "Si2", "centre's_charge": 2.08, "centre's_neighbours": [{"atoms": "Si2–N5", "group": "NH₃, which leaves", "length_ang": 1.904, "bond_order": 0.49, "charge": -0.79, "hydrogen_bonds_accepted": 0}, {"atoms": "Si2–F1", "group": "F", "length_ang": 1.619, "bond_order": 0.61, "charge": -0.59, "hydrogen_bonds_accepted": 0, "angle_from_the_leaving_atom": 89}, {"atoms": "Si2–F3", "group": "F", "length_ang": 1.631, "bond_order": 0.59, "charge": -0.58, "hydrogen_bonds_accepted": 1, "angle_from_the_leaving_atom": 87}, {"atoms": "Si2–F4", "group": "F", "length_ang": 1.631, "bond_order": 0.59, "charge": -0.58, "hydrogen_bonds_accepted": 1, "angle_from_the_leaving_atom": 87}, {"atoms": "Si2–F6", "group": "F", "length_ang": 1.652, "bond_order": 0.58, "charge": -0.61, "hydrogen_bonds_accepted": 0, "angle_from_the_leaving_atom": 178}]}, {"point": "saddle 2", "what": "Between the two ends of its descents, Si2–O8 forms.", "unstable_mode_per_cm": "47i", "that_mode_mostly_changes": ["Si2–O8"], "free_energy_at_25_C_kJ_per_mol": {"ωB97M-V": -52.8, "PBE0-D3(BJ)": -43.3, "r²SCAN-D4": -51.6, "LC-ωPBE-D3(BJ)": -47.5, "CCSD(T)": -54.8, "ωB97M-V in C-PCM": -50.7}, "energy_without_thermal_terms_by_ωB97M-V_kJ_per_mol": -122.0, "centre": "Si2", "centre's_charge": 2.06, "centre's_neighbours": [{"atoms": "Si2–N5", "group": "NH₃, which leaves", "length_ang": 1.911, "bond_order": 0.48, "charge": -0.78, "hydrogen_bonds_accepted": 0}, {"atoms": "Si2–F1", "group": "F", "length_ang": 1.628, "bond_order": 0.6, "charge": -0.6, "hydrogen_bonds_accepted": 0, "angle_from_the_leaving_atom": 87}, {"atoms": "Si2–F3", "group": "F", "length_ang": 1.669, "bond_order": 0.56, "charge": -0.59, "hydrogen_bonds_accepted": 1, "angle_from_the_leaving_atom": 172}, {"atoms": "Si2–F4", "group": "F", "length_ang": 1.628, "bond_order": 0.6, "charge": -0.6, "hydrogen_bonds_accepted": 0, "angle_from_the_leaving_atom": 87}, {"atoms": "Si2–F6", "group": "F", "length_ang": 1.617, "bond_order": 0.61, "charge": -0.6, "hydrogen_bonds_accepted": 0, "angle_from_the_leaving_atom": 92}, {"atoms": "Si2–O8", "group": "OH₂", "length_ang": 2.966, "bond_order": 0.05, "charge": -0.7, "hydrogen_bonds_accepted": 1, "angle_from_the_leaving_atom": 81}]}, {"point": "intermediate 2", "what": "an adduct", "molecules": "SiH₅NOF₄ + H₃O⁺ + 2 H₂O", "free_energy_at_25_C_kJ_per_mol": {"ωB97M-V": -71.9, "PBE0-D3(BJ)": -60.6, "r²SCAN-D4": -71.1, "LC-ωPBE-D3(BJ)": -69.3, "CCSD(T)": -68.2, "ωB97M-V in C-PCM": -63.1}, "energy_without_thermal_terms_by_ωB97M-V_kJ_per_mol": -152.1, "centre": "Si2", "centre's_charge": 2.0, "centre's_neighbours": [{"atoms": "Si2–N5", "group": "NH₃, which leaves", "length_ang": 1.925, "bond_order": 0.46, "charge": -0.77, "hydrogen_bonds_accepted": 0}, {"atoms": "Si2–F1", "group": "F", "length_ang": 1.695, "bond_order": 0.52, "charge": -0.59, "hydrogen_bonds_accepted": 1, "angle_from_the_leaving_atom": 177}, {"atoms": "Si2–F3", "group": "F", "length_ang": 1.675, "bond_order": 0.52, "charge": -0.64, "hydrogen_bonds_accepted": 0, "angle_from_the_leaving_atom": 88}, {"atoms": "Si2–F4", "group": "F", "length_ang": 1.665, "bond_order": 0.55, "charge": -0.63, "hydrogen_bonds_accepted": 0, "angle_from_the_leaving_atom": 89}, {"atoms": "Si2–F6", "group": "F", "length_ang": 1.672, "bond_order": 0.53, "charge": -0.64, "hydrogen_bonds_accepted": 0, "angle_from_the_leaving_atom": 88}, {"atoms": "Si2–O10", "group": "OH₂", "length_ang": 1.9, "bond_order": 0.39, "charge": -0.69, "hydrogen_bonds_accepted": 0, "angle_from_the_leaving_atom": 88}]}, {"point": "saddle 3", "what": "Between the two ends of its descents, Si2–N5 breaks, H21 moves from O9 to O10 and H22 moves from O10 to N5.", "unstable_mode_per_cm": "146i", "that_mode_mostly_changes": ["Si2–N5", "N5–H22"], "free_energy_at_25_C_kJ_per_mol": {"ωB97M-V": 1.1, "PBE0-D3(BJ)": 15.1, "r²SCAN-D4": 0.5, "LC-ωPBE-D3(BJ)": 11.6, "CCSD(T)": 4.4, "ωB97M-V in C-PCM": 9.1}, "energy_without_thermal_terms_by_ωB97M-V_kJ_per_mol": -72.3, "centre": "Si2", "centre's_charge": 2.06, "centre's_neighbours": [{"atoms": "Si2–N5", "group": "NH₃, which leaves", "length_ang": 2.821, "bond_order": 0.09, "charge": -0.84, "hydrogen_bonds_accepted": 1}, {"atoms": "Si2–F1", "group": "F", "length_ang": 1.637, "bond_order": 0.58, "charge": -0.61, "hydrogen_bonds_accepted": 0, "angle_from_the_leaving_atom": 72}, {"atoms": "Si2–F3", "group": "F", "length_ang": 1.618, "bond_order": 0.61, "charge": -0.6, "hydrogen_bonds_accepted": 0, "angle_from_the_leaving_atom": 174}, {"atoms": "Si2–F4", "group": "F", "length_ang": 1.633, "bond_order": 0.58, "charge": -0.6, "hydrogen_bonds_accepted": 0, "angle_from_the_leaving_atom": 83}, {"atoms": "Si2–F6", "group": "F", "length_ang": 1.643, "bond_order": 0.59, "charge": -0.61, "hydrogen_bonds_accepted": 0, "angle_from_the_leaving_atom": 80}, {"atoms": "Si2–O7", "group": "OH₂", "length_ang": 1.829, "bond_order": 0.45, "charge": -0.69, "hydrogen_bonds_accepted": 0, "angle_from_the_leaving_atom": 83}], "other_changing_bonds": [{"atoms": "N5–H22", "length_ang": 1.936, "bond_order": 0.07}, {"atoms": "O9–H21", "length_ang": 1.09, "bond_order": 0.55}, {"atoms": "O10–H21", "length_ang": 1.369, "bond_order": 0.28}]}, {"point": "the products' complex", "molecules": "SiH₄O₂F₄ + NH₄⁺ + 2 H₂O", "free_energy_at_25_C_kJ_per_mol": {"ωB97M-V": -105.3, "PBE0-D3(BJ)": -87.5, "r²SCAN-D4": -99.9, "LC-ωPBE-D3(BJ)": -98.4, "CCSD(T)": -104.7, "ωB97M-V in C-PCM": -107.9}, "energy_without_thermal_terms_by_ωB97M-V_kJ_per_mol": -188.7, "centre": "Si2", "centre's_charge": 2.01, "centre's_neighbours": [{"atoms": "Si2–N5", "group": "NH₄, which leaves", "length_ang": 4.308, "bond_order": 0, "charge": -0.6, "hydrogen_bonds_accepted": 0}, {"atoms": "Si2–F1", "group": "F", "length_ang": 1.665, "bond_order": 0.53, "charge": -0.64, "hydrogen_bonds_accepted": 0}, {"atoms": "Si2–F3", "group": "F", "length_ang": 1.672, "bond_order": 0.53, "charge": -0.64, "hydrogen_bonds_accepted": 0}, {"atoms": "Si2–F4", "group": "F", "length_ang": 1.663, "bond_order": 0.55, "charge": -0.63, "hydrogen_bonds_accepted": 0}, {"atoms": "Si2–F6", "group": "F", "length_ang": 1.666, "bond_order": 0.55, "charge": -0.63, "hydrogen_bonds_accepted": 0}, {"atoms": "Si2–O7", "group": "OH₂", "length_ang": 1.899, "bond_order": 0.39, "charge": -0.69, "hydrogen_bonds_accepted": 0}, {"atoms": "Si2–O10", "group": "OH₂", "length_ang": 1.885, "bond_order": 0.4, "charge": -0.69, "hydrogen_bonds_accepted": 0}]}], "barrier": {"at_25_C_kJ_per_mol": {"ωB97M-V": 73.0, "PBE0-D3(BJ)": 75.6, "r²SCAN-D4": 71.6, "LC-ωPBE-D3(BJ)": 80.8, "CCSD(T)": 72.6, "ωB97M-V in C-PCM": 72.2}, "range_over_the_methods_kJ_per_mol": 9.2, "that_range_as_percent_of_ωB97M-V's_barrier": 13, "by_ωB97M-V_it_runs": "from intermediate 2 to saddle 3", "its_parts_by_ωB97M-V_kJ_per_mol": {"energy_in_a_vacuum": 70.0, "the_continuum": 9.8, "zero_point_energy": -6.2, "thermal_enthalpy": 0.1, "minus_T_times_entropy": -0.7}, "the_same_rise_by_the_structures'_B3LYP-D4_kJ_per_mol": 79.4}, "rates": [{"celsius": 25, "barrier_by_ωB97M-V_kJ_per_mol": 73.0, "log10_of_the_rate_per_second_with_1_mol_per_L_of_etchant_with_its_parts_together": {"ωB97M-V": 0.0, "PBE0-D3(BJ)": -0.5, "r²SCAN-D4": 0.2, "LC-ωPBE-D3(BJ)": -1.4, "CCSD(T)": 0.1, "ωB97M-V in C-PCM": 0.1}}, {"celsius": 80, "barrier_by_ωB97M-V_kJ_per_mol": 72.8, "log10_of_the_rate_per_second_with_1_mol_per_L_of_etchant_with_its_parts_together": {"ωB97M-V": 2.1, "PBE0-D3(BJ)": 1.7, "r²SCAN-D4": 2.3, "LC-ωPBE-D3(BJ)": 0.9, "CCSD(T)": 2.2, "ωB97M-V in C-PCM": 2.2}}], "another_path": {"mechanism": "associative: the centre takes a new group, and the bond breaks afterwards", "points": ["the reactants' complex", "saddle 1", "intermediate 1", {"point": "saddle 4", "what": "Between the two ends of its descents, Si2–N5 breaks.", "unstable_mode_per_cm": "163i", "that_mode_mostly_changes": ["Si2–N5"], "free_energy_at_25_C_kJ_per_mol": {"ωB97M-V": 1.8, "PBE0-D3(BJ)": 14.7, "r²SCAN-D4": 2.8, "LC-ωPBE-D3(BJ)": 16.4, "CCSD(T)": -3.4, "ωB97M-V in C-PCM": 0.5}, "energy_without_thermal_terms_by_ωB97M-V_kJ_per_mol": -56.8, "centre": "Si2", "centre's_charge": 2.16, "centre's_neighbours": [{"atoms": "Si2–N5", "group": "NH₃, which leaves", "length_ang": 2.874, "bond_order": 0.1, "charge": -0.85, "hydrogen_bonds_accepted": 1}, {"atoms": "Si2–F1", "group": "F", "length_ang": 1.58, "bond_order": 0.67, "charge": -0.56, "hydrogen_bonds_accepted": 0, "angle_from_the_leaving_atom": 73}, {"atoms": "Si2–F3", "group": "F", "length_ang": 1.574, "bond_order": 0.67, "charge": -0.55, "hydrogen_bonds_accepted": 0, "angle_from_the_leaving_atom": 73}, {"atoms": "Si2–F4", "group": "F", "length_ang": 1.573, "bond_order": 0.67, "charge": -0.55, "hydrogen_bonds_accepted": 0, "angle_from_the_leaving_atom": 78}, {"atoms": "Si2–F6", "group": "F", "length_ang": 1.586, "bond_order": 0.66, "charge": -0.57, "hydrogen_bonds_accepted": 0, "angle_from_the_leaving_atom": 176}], "other_imaginary_modes_counted_as_real_per_cm": ["35i"]}, "the products' complex"], "barrier_at_25_C_kJ_per_mol": {"ωB97M-V": 73.7, "PBE0-D3(BJ)": 75.3, "r²SCAN-D4": 73.9, "LC-ωPBE-D3(BJ)": 85.7, "CCSD(T)": 64.7, "ωB97M-V in C-PCM": 63.7}}, "a_third_path": {"mechanism": "associative: the centre takes a new group, and the bond breaks afterwards", "points": ["the reactants' complex", {"point": "held point 1", "what": "No lower saddle was found for this part, in which Si2–O8 forms. In its place this is the structure relaxed with Si2–O8 held apart, from which DFT falls to the bonded side when it's let go.", "force_left_on_that_bond_eV_per_ang": 0.03, "free_energy_at_25_C_kJ_per_mol": {"ωB97M-V": 38.6, "PBE0-D3(BJ)": 38.2, "r²SCAN-D4": 38.6, "LC-ωPBE-D3(BJ)": 40.8, "CCSD(T)": 35.2, "ωB97M-V in C-PCM": 31.7}, "energy_without_thermal_terms_by_ωB97M-V_kJ_per_mol": -14.5, "centre": "Si2", "centre's_charge": 2.15, "centre's_neighbours": [{"atoms": "Si2–N5", "group": "NH₃, which leaves", "length_ang": 1.751, "bond_order": 0.66, "charge": -0.87, "hydrogen_bonds_accepted": 0}, {"atoms": "Si2–F1", "group": "F", "length_ang": 1.575, "bond_order": 0.69, "charge": -0.55, "hydrogen_bonds_accepted": 0, "angle_from_the_leaving_atom": 108}, {"atoms": "Si2–F3", "group": "F", "length_ang": 1.572, "bond_order": 0.69, "charge": -0.55, "hydrogen_bonds_accepted": 0, "angle_from_the_leaving_atom": 110}, {"atoms": "Si2–F4", "group": "F", "length_ang": 1.572, "bond_order": 0.69, "charge": -0.55, "hydrogen_bonds_accepted": 0, "angle_from_the_leaving_atom": 111}, {"atoms": "Si2–O8", "group": "OH₂", "length_ang": 3.369, "bond_order": 0, "charge": -0.76, "hydrogen_bonds_accepted": 1, "angle_from_the_leaving_atom": 75}], "other_imaginary_modes_counted_as_real_per_cm": ["27i"]}, {"point": "intermediate 3", "what": "an adduct", "molecules": "SiH₅NOF₃⁺ + HF + 3 H₂O", "free_energy_at_25_C_kJ_per_mol": {"ωB97M-V": -18.5, "PBE0-D3(BJ)": -17.8, "r²SCAN-D4": -21.8, "LC-ωPBE-D3(BJ)": -21.1, "CCSD(T)": -19.2, "ωB97M-V in C-PCM": -14.9}, "energy_without_thermal_terms_by_ωB97M-V_kJ_per_mol": -83.6, "centre": "Si2", "centre's_charge": 2.05, "centre's_neighbours": [{"atoms": "Si2–N5", "group": "NH₃, which leaves", "length_ang": 1.909, "bond_order": 0.49, "charge": -0.79, "hydrogen_bonds_accepted": 0}, {"atoms": "Si2–F1", "group": "F", "length_ang": 1.652, "bond_order": 0.57, "charge": -0.62, "hydrogen_bonds_accepted": 0, "angle_from_the_leaving_atom": 179}, {"atoms": "Si2–F3", "group": "F", "length_ang": 1.621, "bond_order": 0.61, "charge": -0.59, "hydrogen_bonds_accepted": 0, "angle_from_the_leaving_atom": 88}, {"atoms": "Si2–F4", "group": "F", "length_ang": 1.62, "bond_order": 0.61, "charge": -0.59, "hydrogen_bonds_accepted": 0, "angle_from_the_leaving_atom": 88}, {"atoms": "Si2–O7", "group": "OH₂", "length_ang": 1.697, "bond_order": 0.6, "charge": -0.74, "hydrogen_bonds_accepted": 0, "angle_from_the_leaving_atom": 89}], "imaginary_modes_counted_as_real_per_cm": ["21i"]}, {"point": "saddle 5", "what": "Between the two ends of its descents, Si2–F6 forms and H13 moves from F6 to O9.", "unstable_mode_per_cm": "63i", "that_mode_mostly_changes": ["Si2–F6"], "free_energy_at_25_C_kJ_per_mol": {"ωB97M-V": -12.3, "PBE0-D3(BJ)": -7.0, "r²SCAN-D4": -13.5, "LC-ωPBE-D3(BJ)": -12.0, "CCSD(T)": -12.2, "ωB97M-V in C-PCM": -13.4}, "energy_without_thermal_terms_by_ωB97M-V_kJ_per_mol": -81.0, "centre": "Si2", "centre's_charge": 2.04, "centre's_neighbours": [{"atoms": "Si2–N5", "group": "NH₃, which leaves", "length_ang": 1.86, "bond_order": 0.53, "charge": -0.79, "hydrogen_bonds_accepted": 0}, {"atoms": "Si2–F1", "group": "F", "length_ang": 1.655, "bond_order": 0.55, "charge": -0.62, "hydrogen_bonds_accepted": 0, "angle_from_the_leaving_atom": 88}, {"atoms": "Si2–F3", "group": "F", "length_ang": 1.655, "bond_order": 0.55, "charge": -0.62, "hydrogen_bonds_accepted": 0, "angle_from_the_leaving_atom": 87}, {"atoms": "Si2–F4", "group": "F", "length_ang": 1.611, "bond_order": 0.63, "charge": -0.58, "hydrogen_bonds_accepted": 0, "angle_from_the_leaving_atom": 109}, {"atoms": "Si2–F6", "group": "FH", "length_ang": 3.124, "bond_order": 0, "charge": -0.57, "hydrogen_bonds_accepted": 1, "angle_from_the_leaving_atom": 62}, {"atoms": "Si2–O10", "group": "OH₂", "length_ang": 1.715, "bond_order": 0.6, "charge": -0.71, "hydrogen_bonds_accepted": 0, "angle_from_the_leaving_atom": 137}], "other_changing_bonds": [{"atoms": "F6–H13", "length_ang": 1.02, "bond_order": 0.54}, {"atoms": "O9–H13", "length_ang": 1.399, "bond_order": 0.27}]}, "intermediate 2", "saddle 3", "the products' complex"], "barrier_at_25_C_kJ_per_mol": {"ωB97M-V": 73.0, "PBE0-D3(BJ)": 75.6, "r²SCAN-D4": 71.6, "LC-ωPBE-D3(BJ)": 80.8, "CCSD(T)": 72.6, "ωB97M-V in C-PCM": 72.2}}, "net_reaction": {"about": "That bond's reaction with the neutral reagent, between separate molecules in the continuum with no explicit water, each at 1 mol/L but for water, which is pure. Against eight measured equilibria, ωB97M-V's net reactions are 28 kJ/mol (109%) too favourable for the four in which HF replaces a borate's OH, and 6 (47%) off on average for the rest. Against the NBS tables (Wagman et al., J. Phys. Chem. Ref. Data 11, Suppl. 2, 1982), ωB97M-V in SMD hydrates a lone HF 14 kJ/mol (43%) too weakly, and a water 4 kJ/mol (16%) too strongly, which by itself makes the side with HF too high.", "smiles": "F + N[Si](F)(F)F >> F[Si](F)(F)F + N", "free_energy_at_25_C_kJ_per_mol": {"ωB97M-V": -42.9, "PBE0-D3(BJ)": -40.0, "r²SCAN-D4": -49.4, "LC-ωPBE-D3(BJ)": -36.7, "CCSD(T)": -47.5, "ωB97M-V in C-PCM": -46.8}, "energy_without_thermal_terms_by_ωB97M-V_kJ_per_mol": -44.8}, "other_saddles_or_held_points": {"about": "These are the structures' own B3LYP-D4 energies, with no thermal terms, above the reactants' complex. None is on the paths above.", "list": [{"between": ["intermediate 2", "an adduct"], "is_a_saddle": true, "energy_kJ_per_mol": -38.3, "changing_bonds_ang": ["Si–F 2.92", "F–H 1.03", "O–H 1.04", "O–H 1.37", "O–H 1.49"]}, {"between": ["the reactants' complex", "an adduct"], "is_a_saddle": true, "energy_kJ_per_mol": 6.0, "changing_bonds_ang": ["Si–F 2.33", "F–H 1.08", "O–H 1.28"]}, {"between": ["intermediate 3", "an adduct"], "is_a_saddle": true, "energy_kJ_per_mol": 8.5, "changing_bonds_ang": ["N–H 1.40", "O–H 1.14"]}, {"between": ["the reactants' complex", "an adduct"], "is_a_saddle": true, "energy_kJ_per_mol": 16.6, "changing_bonds_ang": ["Si–O 3.18", "F–H 1.03", "O–H 1.38"]}, {"between": ["the reactants' complex", "an adduct"], "is_a_saddle": false, "energy_kJ_per_mol": 24.7, "changing_bonds_ang": ["Si–O 3.37"]}]}, "starts_in_the_search": 7887, "series": ["Si–NH₂, with NH₂ or F on the centre, in which what changes is the number of F groups on the centre", "SiF₃ bound to N, in which what changes is the group that leaves", "MF₃–NH₂, in which what changes is the element M", "SiF₃–NH₂ with each etchant"], "structures_ang": {"the separate cluster": ["N 0.989 -0.352 -0.155", "Si -0.538 0.251 0.074", "F -1.089 0.936 -1.254", "F -0.552 1.334 1.240", "F -1.686 -0.782 0.483", "H 1.263 -0.832 -1.011", "H 1.614 -0.554 0.624"], "the reactants' complex": ["F -0.710 2.080 0.756", "Si -1.291 2.204 -0.716", "F -0.721 3.580 -1.281", "F -2.859 2.415 -0.575", "N -0.768 0.975 -1.753", "F -2.272 -0.253 0.346", "O 0.712 -2.581 -0.729", "O -0.469 -1.443 1.515", "O 1.620 0.349 1.607", "O 1.563 -0.203 -0.951", "H -0.611 1.254 -2.725", "H -1.312 0.109 -1.728", "H 0.252 -2.444 0.130", "H -0.733 -1.830 2.365", "H 1.287 -1.206 -0.921", "H 1.387 -3.259 -0.563", "H 0.273 -0.817 1.707", "H -1.555 -0.736 0.845", "H 1.352 1.258 1.821", "H 2.433 0.184 2.112", "H 0.740 0.294 -1.279", "H 1.681 0.069 0.017"], "saddle 1": ["F -0.706 2.169 0.855", "Si -1.364 2.084 -0.595", "F -0.807 3.436 -1.266", "F -2.925 2.375 -0.505", "N -0.781 0.871 -1.637", "F -2.200 0.091 0.475", "O 0.702 -2.704 -0.371", "O -0.569 -1.209 1.600", "O 1.609 0.517 1.679", "O 1.519 -0.265 -0.802", "H -0.574 1.195 -2.586", "H -1.326 0.009 -1.681", "H 1.366 -3.368 -0.122", "H 0.189 -0.609 1.796", "H 1.271 -1.246 -0.708", "H 0.177 -3.110 -1.080", "H -0.204 -1.862 0.958", "H -1.461 -0.504 0.987", "H 1.339 1.444 1.790", "H 2.415 0.405 2.210", "H 0.670 0.205 -1.141", "H 1.661 0.075 0.145"], "intermediate 1": ["F -1.707 0.968 3.074", "Si -1.024 0.775 1.619", "F 0.547 1.172 1.433", "F -1.872 0.034 0.440", "N -0.435 -0.954 2.157", "F -1.513 2.264 1.097", "O -1.659 0.044 -2.396", "O 1.084 -2.004 -0.132", "O 1.674 2.027 -1.048", "O 0.864 -0.205 -2.015", "H 0.105 -1.419 1.403", "H -1.215 -1.578 2.394", "H -1.904 0.845 -2.888", "H 0.174 -0.924 2.983", "H -0.142 -0.089 -2.196", "H -2.011 0.175 -1.497", "H 2.012 -2.159 0.113", "H 0.755 -2.869 -0.429", "H 2.637 2.145 -1.075", "H 1.445 1.979 -0.102", "H 0.967 -0.912 -1.296", "H 1.218 0.684 -1.640"], "saddle 2": ["F 2.548 1.296 -0.317", "Si 0.985 1.751 -0.299", "F 0.781 1.141 -1.839", "F -0.482 1.190 0.132", "N 1.243 2.201 1.540", "F 0.866 3.307 -0.722", "O -0.832 -0.948 -2.648", "O 1.217 -0.976 0.842", "O -0.736 -2.148 -0.393", "O -2.850 -1.516 0.940", "H 2.082 2.773 1.691", "H 0.450 2.724 1.930", "H -0.420 -1.442 -3.376", "H -0.784 -1.704 -1.321", "H -0.254 -0.173 -2.498", "H 1.353 1.363 2.123", "H 1.084 -1.004 1.804", "H 2.090 -1.376 0.699", "H 0.047 -1.724 0.102", "H -1.588 -1.903 0.116", "H -3.230 -0.672 0.645", "H -3.571 -2.161 0.850"], "intermediate 2": ["F 0.154 1.548 -0.776", "Si -1.131 0.566 -1.285", "F -2.182 1.316 -0.216", "F -1.511 1.566 -2.561", "N -2.576 -0.600 -1.793", "F -0.098 -0.399 -2.177", "O 2.417 -0.004 2.198", "O 1.641 -1.705 0.382", "O 1.147 2.036 1.660", "O -0.769 -0.628 0.148", "H -3.475 -0.108 -1.797", "H -2.441 -0.981 -2.735", "H -0.988 -0.300 1.036", "H 3.371 0.184 2.127", "H 1.861 0.904 1.975", "H 2.163 -1.676 -0.438", "H 1.634 -2.637 0.657", "H 2.184 -0.698 1.496", "H 0.422 2.180 2.289", "H -2.683 -1.403 -1.164", "H 0.136 -1.058 0.192", "H 0.723 1.897 0.780"], "saddle 3": ["F -0.828 0.977 2.760", "Si 0.330 0.126 1.976", "F 1.695 0.740 2.590", "F 0.880 -0.836 0.776", "N -2.190 -0.774 1.081", "F 0.117 -1.162 2.973", "O 0.114 1.371 0.652", "O 1.798 1.498 -1.321", "O 1.317 -0.912 -2.226", "O -0.872 -1.596 -1.343", "H -2.789 -1.425 0.565", "H -2.280 -1.053 2.061", "H -1.600 -1.326 -1.928", "H 0.774 1.446 -0.116", "H -2.640 0.141 1.002", "H -0.219 2.253 0.889", "H 1.614 2.218 -1.949", "H 1.287 -0.926 -3.200", "H 1.537 0.031 -1.936", "H 2.715 1.633 -1.024", "H 0.338 -1.186 -1.836", "H -1.098 -1.239 -0.448"], "the products' complex": ["F 0.362 0.650 -1.249", "Si 1.777 0.993 -0.441", "F 3.021 1.272 0.640", "F 2.085 2.373 -1.315", "N -2.143 -0.742 -0.871", "F 2.704 0.018 -1.423", "O 1.357 -0.510 0.641", "O -1.711 1.137 1.262", "O 0.105 -2.500 -0.520", "O 0.698 2.001 0.730", "H -1.383 -1.448 -0.791", "H -3.058 -1.203 -0.819", "H 0.539 -2.827 -1.325", "H -2.048 -0.051 -0.099", "H 2.095 -0.848 1.175", "H 1.124 2.284 1.556", "H -2.356 1.863 1.300", "H -1.763 0.706 2.132", "H -0.027 -3.283 0.039", "H -2.058 -0.257 -1.771", "H -0.229 1.668 0.954", "H 0.909 -1.297 0.197"], "saddle 4": ["F -1.902 -0.028 2.752", "Si -1.795 0.294 1.208", "F -0.658 1.344 0.920", "F -1.784 -1.025 0.350", "N 0.683 -0.927 2.003", "F -3.163 1.024 0.876", "O -1.734 1.013 -1.780", "O 0.612 -2.126 -0.774", "O 2.067 1.669 -0.485", "O 0.679 0.119 -2.008", "H 0.586 -0.358 2.848", "H 1.589 -0.667 1.604", "H -0.276 0.478 -1.974", "H 0.779 -1.890 2.337", "H -1.821 1.958 -1.983", "H -2.385 0.570 -2.347", "H 0.405 -1.828 0.135", "H 1.485 -2.546 -0.714", "H 3.000 1.413 -0.411", "H 1.709 1.588 0.414", "H 0.673 -0.804 -1.554", "H 1.250 0.730 -1.419"], "held point 1": ["F 2.709 0.219 -1.821", "Si 1.688 -0.467 -0.837", "F 2.469 -0.950 0.440", "F 1.029 -1.686 -1.578", "N 0.475 0.713 -0.386", "F -1.761 0.191 -1.864", "O -0.447 0.375 2.230", "O -0.511 -2.141 1.089", "O 1.326 3.298 -0.583", "O -2.242 -1.934 -0.904", "H 0.828 1.718 -0.487", "H -0.390 0.628 -0.981", "H -3.146 -1.975 -0.554", "H 0.176 0.584 2.945", "H -1.261 0.857 2.447", "H 0.148 0.617 0.616", "H -0.572 -2.918 1.665", "H -0.567 -1.359 1.681", "H 2.131 3.465 -0.066", "H 1.554 3.565 -1.488", "H -2.007 -0.748 -1.446", "H -1.629 -2.051 -0.117"], "intermediate 3": ["F 0.222 0.300 3.059", "Si 0.712 -0.594 1.759", "F -0.267 -1.824 2.155", "F 2.250 -0.641 2.267", "N 1.239 -1.612 0.233", "F -1.031 -2.567 -1.262", "O 0.205 0.651 0.722", "O -0.880 2.752 1.425", "O -1.692 -0.619 -2.546", "O 0.435 0.966 -1.785", "H 1.891 -1.123 -0.391", "H 1.722 -2.469 0.529", "H 1.268 0.642 -2.169", "H 0.338 0.729 -0.301", "H 0.438 -1.923 -0.346", "H -0.265 1.551 1.082", "H -0.377 3.220 2.113", "H -1.759 2.595 1.811", "H -1.345 -1.763 -1.798", "H -2.519 -0.229 -2.220", "H 0.404 1.916 -1.990", "H -0.987 0.043 -2.348"], "saddle 5": ["F 0.707 2.090 -1.215", "Si 0.105 0.584 -1.541", "F -0.668 -0.880 -1.562", "F 0.794 0.434 -2.990", "N -1.566 1.375 -1.749", "F -1.647 0.956 1.018", "O 2.641 1.362 1.122", "O 0.724 -2.322 0.806", "O -1.642 -1.324 1.826", "O 1.070 -0.011 -0.254", "H -2.192 0.839 -2.363", "H -1.522 2.339 -2.100", "H -1.658 -0.008 1.349", "H -2.021 1.411 -0.821", "H 1.724 0.578 0.324", "H 3.175 0.800 1.708", "H 2.165 1.968 1.714", "H 0.962 -0.953 0.131", "H -0.835 -1.778 1.486", "H -2.396 -1.827 1.476", "H 0.674 -3.065 0.181", "H 1.406 -2.567 1.454"]}, "run_times": ["search by a learned potential (OrbMol-v2) plus a model of solvation, 2 runs (15 to 22 atoms): 392 to 1,049 s each on 16 vCPUs (AMD EPYC).", "convergence of saddles, with the descents to their ends, by B3LYP-D4 in C-PCM water, in PySCF, 11 runs (22 atoms): 182 to 709 s each on 8 vCPUs (AMD EPYC, Intel Xeon).", "relaxation of the lowest candidates by B3LYP-D4 in C-PCM water, in PySCF, 6 runs (22 atoms): 171 to 521 s each on 8 vCPUs (AMD EPYC, Intel Xeon).", "vibrations by B3LYP-D4 in C-PCM water, in PySCF, 11 runs (22 atoms): 287 to 663 s each on 16 vCPUs (AMD EPYC, Intel Xeon).", "def2-TZVPD single points in PySCF, in four functionals in SMD water, and in ωB97M-V also in C-PCM and a vacuum, 20 runs (2 to 22 atoms): 11 to 666 s each on 4 vCPUs (AMD EPYC, Intel Xeon).", "search by a learned potential (OrbMol-v2) plus a model of solvation, 4 runs (2 to 7 atoms): 11 to 131 s each on 4 vCPUs (AMD EPYC, Intel Xeon).", "relaxation of the lowest candidates by B3LYP-D4 in C-PCM water, in PySCF, 5 runs (2 to 15 atoms): 12 to 165 s each on 4 vCPUs (AMD EPYC, Intel Xeon).", "vibrations by B3LYP-D4 in C-PCM water, in PySCF, 5 runs (2 to 15 atoms): 7 to 311 s each on 4 vCPUs (AMD EPYC)."]}